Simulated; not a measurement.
{"formula": "SrGa3Al9O19", "space_group": "P6_3/mmc", "property": "electronic permittivity and Born charges", "method": {"name": "HSE06 perturbation theory, with the ions held, on the structure from r²SCAN", "program": "dft", "known_error": "In our tests of HSE06 on 19 crystals without moments, the electronic permittivity was typically 2% from the measured one, and at worst 35% too low."}, "notes": ["The indices and the reflectance, at normal incidence, hold well below the gap and above the vibrations, and the polarisability is by Clausius and Mossotti's relation. A single permittivity is a mean over directions, and the single index and the reflectance follow from the mean electronic permittivity. The principal indices are listed lowest first, and the birefringence is their spread.", "Tensors have x along a and y in the plane of a and b, and a Born tensor is that of the atom at its site's listed position, with a row for each direction of the field. An element's sites are numbered in the structure's order.", "The structure's stability wasn't tested in HSE06.", "The remaining notes are on the crystal's structure and ground state.", "The gap in r²SCAN is typically 20 to 30% too narrow, by our tests."], "structure": {"cell": {"a": 5.617, "c": 22.149}, "sites": [["Sr", "2c", "1/3", "2/3", 0.25], ["Ga", "2b", 0, 0, 0.25], ["Ga", "4f", "1/3", "2/3", 0.528], ["Al", "2a", 0, 0, 0], ["Al", "4f", "1/3", "2/3", 0.6901], ["Al", "12k", 0.1682, 0.3364, 0.1093], ["O", "4e", 0, 0, 0.1485], ["O", "4f", "1/3", "2/3", 0.0571], ["O", "6h", 0.8137, 0.6274, 0.25], ["O", "12k", 0.1509, 0.3018, 0.5527], ["O", "12k", 0.4978, 0.9956, 0.1483]], "relaxed_in": "r²SCAN", "starting_structure": "a guess, made by putting other elements into another crystal's structure, and relaxing or resizing it with learned potentials"}, "values": {"electronic_permittivity": 3.21, "refractive_index": 1.79, "principal_refractive_indices": [1.784, 1.797, 1.797], "birefringence": 0.012, "reflectance_below_the_gap": 0.081, "electronic_polarisability_Å3_per_formula_unit": 30.7, "electronic_permittivity_tensor": [[3.23, 0, 0], [0, 3.23, 0], [0, 0, 3.18]], "born_charges_e": [{"site": "Sr", "mean": 2.61, "tensor": [[2.54, 0, 0], [0, 2.54, 0], [0, 0, 2.77]]}, {"site": "Ga1", "mean": 3.02, "tensor": [[2.78, 0, 0], [0, 2.78, 0], [0, 0, 3.48]]}, {"site": "Ga2", "mean": 2.92, "tensor": [[2.94, 0, 0], [0, 2.94, 0], [0, 0, 2.9]]}, {"site": "Al1", "mean": 2.94, "tensor": [[2.97, 0, 0], [0, 2.97, 0], [0, 0, 2.86]]}, {"site": "Al2", "mean": 3.18, "tensor": [[3.15, 0, 0], [0, 3.15, 0], [0, 0, 3.23]]}, {"site": "Al3", "mean": 2.93, "tensor": [[2.96, 0, 0], [0, 3.06, 0.02], [0, -0.02, 2.77]]}, {"site": "O1", "mean": -2.02, "tensor": [[-1.88, 0, 0], [0, -1.88, 0], [0, 0, -2.28]]}, {"site": "O2", "mean": -2.01, "tensor": [[-1.82, 0, 0], [0, -1.82, 0], [0, 0, -2.41]]}, {"site": "O3", "mean": -2.09, "tensor": [[-1.73, 0, 0], [0, -2.64, 0], [0, 0, -1.9]]}, {"site": "O4", "mean": -2.02, "tensor": [[-1.85, 0, 0], [0, -2.34, 0.16], [0, 0.15, -1.88]]}, {"site": "O5", "mean": -1.98, "tensor": [[-1.93, 0, 0], [0, -2.06, -0.25], [0, -0.37, -1.94]]}]}, "ground_state": {"method": "r²SCAN", "program": "dft", "energy_above_hull_meV_per_atom": 0, "magnetic_order": "none"}, "notes_on_the_results": {"notes": ["The remaining notes are on the crystal's structure and ground state.", "The crystal's relaxation began in space group P6_3mc with 64 atoms in the primitive cell, and ended within 0.03 Å of the higher symmetry of space group P6_3/mmc."]}, "run_times": {"this_property": ["HSE06 single point (64 atoms, 9 k-points): 24 s on 16 vCPUs (AMD EPYC).", "HSE06 DFPT permittivity and Born charges with their ground state (64 atoms, 9 k-points, further k-points of its own for the field's response): 78 s on 32 vCPUs (AMD EPYC).", "Together these used 48 vCPU-minutes."]}}